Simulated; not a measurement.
{"material": "amorphous Al₀.₆Zr₀.₄O₁.₇ on Si", "family": "amorphous insulators on silicon, germanium and other cubic channels", "design": {"channel": "Si", "host": "Al", "guest": "Zr", "share": 0.4, "nitrogen": 0}, "what": "one periodic stack of amorphous Al₀.₆Zr₀.₄O₁.₇ and Si(001), with two interfaces", "formula": "Al28Zr19O96Si88", "method": "A stack is periodic, with two abrupt interfaces on Si(001), and has no native oxide, interlayer, hydrogen or fixed charge. The insulator has just enough extra anions to take the electrons of the faces' cut bonds. The insulator was melted and quenched between the faces by the learned potential PET-MAD, with every mass set to 25 u, under restraints that keep the channel whole, its back bonds free of anions, the anions apart and the film unpolarised. Then r²SCAN relaxed it for up to about eight steps at one k-point, with the channel's inner planes held, and lined up the two sides by the potentials at their atoms. The insulator's edges are medians over 6 cells of the glass alone, which PET-MAD quenched and r²SCAN relaxed. They are from PBE0 with 1/ε∞ of exact exchange, in one snapshot of PET-MAD's zero-point and 300 K vibrations. The channel's edges are HSE06's at r²SCAN's lattice, with the valence edge raised as spin–orbit coupling raises r²SCAN's. The code is our DFT code, but for the channel's lattice and spin–orbit shift and the glass's ε∞, which are VASP's.", "check_against_measurements": {"summary": "This method failed its check, against internal photoemission from one group on 12 channels and photoemission from seven groups on silicon. Between channels, a change in the insulator's conduction edge over the channel's valence edge was 0.68 eV off (root mean square), where 0.5 was allowed and predicting no change gives 0.70. A change of insulator was 0.69 eV off for electrons, against 0.64, and 0.87 for holes, against 0.92. Without silica, both were about twice as far off as predicting no change. Against internal photoemission, the conduction edges of insulators other than silica lay 0.5 eV too low on silicon, on average, and 0.5 eV too high on germanium. Barriers for holes were 0.7 eV too high on average, and Al₂O₃'s and HfO₂'s on silicon 0.9 to 2.3 eV too high. Nine of the alloy channels weren't compared, SiGe among them. The channel's gap, which the barrier for electrons subtracts, is unchecked, as are the density, the permittivity and the bonds.", "properties": {}}, "caveats": ["The potential feels no long-range field, and it sets where the ions near the interface end up, and so the interface's dipole. Melting eight pairs again in r²SCAN moved their mean barriers by up to 0.7 eV, and the standard errors leave that out.", "A stack has a gap if r²SCAN gives it over 0.3 eV at its one k-point. The others are averaged in, and the mean is unsound if they are the majority.", "By our own rule, a cell is partly crystallised if its cations' strongest Bragg peak is over half a perfect crystal's. Glassy ones have 0.15 to 0.4 of it, and some lie between.", "The hybrid's gaps of these glasses can miss those of real films by about 2 eV either way. Silica's is 9.9 eV against a measured 8.9 (Afanas'ev and Stesmans, 2000)."], "why_null": "On silicon, melts by this potential put the conduction edges of Al₂O₃, AlN and ZrO₂ 0.9 to 1.7 eV below those from internal photoemission, so such melts' barriers are left null where the cations are mostly Al or mostly Zr.", "against_photoemission": "This very pair wasn't compared. In the check's Al₂O₃ on Si, the insulator's conduction edge over the channel's valence edge is 1.37 eV below the median of 4 series of measurements (whose values span 0.6 eV), and the barrier for holes is 1.87 eV above the median of 6 series of measurements (whose values span 1.0 eV). This design may miss by another amount.", "this_stack": {"electron_barrier_ev": null, "hole_barrier_ev": null, "r2scan_gap_at_one_k_point_ev": 1.285}, "mean_of_all_stacks": {"electron_barrier_ev": null, "hole_barrier_ev": null, "percent_with_a_gap": 100.0}, "partly_crystallised": false, "strongest_bragg_peak_of_the_cations": 0.219, "mean_atom_of_the_channel_faces": {"bonds_to_insulator_anions": 2.0, "bonds_to_insulator_cations": 0.062, "bonds_along_the_face": 0.0, "share_with_under_four_bonds": 0.0}, "largest_force_left_ev_angstrom": 0.136, "quench_ps": 14.1, "structure_from_learned_potential": {"lattice_angstrom": [[10.88, 0.0, 0.0], [0.0, 10.88, 0.0], [0.0, 0.0, 30.607]], "sites_fractional": [["Si", 0.9801, 0.9746, 0.4427], ["Si", 0.2818, 0.2775, 0.4415], ["Si", 0.9778, 0.4751, 0.443], ["Si", 0.2516, 0.773, 0.4449], ["Si", 0.4676, 0.9781, 0.4499], ["Si", 0.7739, 0.2639, 0.4394], ["Si", 0.4938, 0.483, 0.4526], ["Si", 0.7666, 0.7713, 0.445], ["Si", 0.1289, 0.3771, 0.4], ["Si", 0.3801, 0.1251, 0.4008], ["Si", 0.122, 0.8755, 0.3967], ["Si", 0.3792, 0.6275, 0.407], ["Si", 0.6277, 0.3808, 0.4014], ["Si", 0.8806, 0.1219, 0.3981], ["Si", 0.6176, 0.8762, 0.4037], ["Si", 0.8718, 0.6244, 0.4012], ["Si", 0.0044, 0.2503, 0.3552], ["Si", 0.2513, 0.0035, 0.3555], ["Si", 0.998, 0.7457, 0.3551], ["Si", 0.2536, 0.507, 0.3576], ["Si", 0.5049, 0.2511, 0.3564], ["Si", 0.7451, 0.9993, 0.3566], ["Si", 0.4986, 0.749, 0.3578], ["Si", 0.7493, 0.5019, 0.3554], ["Si", 0.125, 0.125, 0.311], ["Si", 0.375, 0.375, 0.311], ["Si", 0.125, 0.625, 0.311], ["Si", 0.375, 0.875, 0.311], ["Si", 0.625, 0.125, 0.311], ["Si", 0.875, 0.375, 0.311], ["Si", 0.625, 0.625, 0.311], ["Si", 0.875, 0.875, 0.311], ["Si", 0.0, 0.0, 0.2666], ["Si", 0.25, 0.25, 0.2666], ["Si", 0.0, 0.5, 0.2666], ["Si", 0.25, 0.75, 0.2666], ["Si", 0.5, 0.0, 0.2666], ["Si", 0.75, 0.25, 0.2666], ["Si", 0.5, 0.5, 0.2666], ["Si", 0.75, 0.75, 0.2666], ["Si", 0.125, 0.375, 0.2222], ["Si", 0.375, 0.125, 0.2222], ["Si", 0.125, 0.875, 0.2222], ["Si", 0.375, 0.625, 0.2222], ["Si", 0.625, 0.375, 0.2222], ["Si", 0.875, 0.125, 0.2222], ["Si", 0.625, 0.875, 0.2222], ["Si", 0.875, 0.625, 0.2222], ["Si", 0.0, 0.25, 0.1777], ["Si", 0.25, 0.0, 0.1777], ["Si", 0.0, 0.75, 0.1777], ["Si", 0.25, 0.5, 0.1777], ["Si", 0.5, 0.25, 0.1777], ["Si", 0.75, 0.0, 0.1777], ["Si", 0.5, 0.75, 0.1777], ["Si", 0.75, 0.5, 0.1777], ["Si", 0.125, 0.125, 0.1333], ["Si", 0.375, 0.375, 0.1333], ["Si", 0.125, 0.625, 0.1333], ["Si", 0.375, 0.875, 0.1333], ["Si", 0.625, 0.125, 0.1333], ["Si", 0.875, 0.375, 0.1333], ["Si", 0.625, 0.625, 0.1333], ["Si", 0.875, 0.875, 0.1333], ["Si", 0.0014, 0.0034, 0.0892], ["Si", 0.2513, 0.2498, 0.0878], ["Si", 0.9984, 0.5029, 0.0865], ["Si", 0.2514, 0.7451, 0.0876], ["Si", 0.5037, 0.0011, 0.0895], ["Si", 0.754, 0.2473, 0.0881], ["Si", 0.5008, 0.5028, 0.0872], ["Si", 0.7505, 0.7461, 0.0881], ["Si", 0.1305, 0.3804, 0.0428], ["Si", 0.3852, 0.1277, 0.0444], ["Si", 0.1255, 0.8769, 0.0464], ["Si", 0.3764, 0.6241, 0.0393], ["Si", 0.6321, 0.3765, 0.0447], ["Si", 0.8859, 0.1299, 0.042], ["Si", 0.631, 0.8787, 0.0455], ["Si", 0.8706, 0.6258, 0.0393], ["Si", 0.9947, 0.2762, 0.9966], ["Si", 0.2691, 0.9869, 0.0046], ["Si", 0.9847, 0.7754, 0.0005], ["Si", 0.2753, 0.4706, 0.9941], ["Si", 0.4952, 0.2709, 0.9997], ["Si", 0.7797, 0.981, 0.0017], ["Si", 0.4817, 0.7826, 0.0014], ["Si", 0.7626, 0.4758, 0.9937], ["O", 0.5453, 0.1248, 0.7889], ["Zr", 0.1056, 0.2592, 0.746], ["Zr", 0.8586, 0.574, 0.6194], ["O", 0.5495, 0.305, 0.5488], ["O", 0.051, 0.9452, 0.6614], ["Zr", 0.7163, 0.7606, 0.8391], ["Al", 0.2132, 0.2324, 0.8338], ["Al", 0.2481, 0.3322, 0.6626], ["O", 0.3075, 0.8694, 0.7845], ["O", 0.6962, 0.585, 0.5749], ["O", 0.0628, 0.4254, 0.783], ["O", 0.3944, 0.2649, 0.6524], ["O", 0.4638, 0.535, 0.8016], ["O", 0.4443, 0.1265, 0.5941], ["O", 0.3791, 0.3622, 0.9898], ["Zr", 0.2501, 0.0198, 0.8967], ["O", 0.2363, 0.4175, 0.8488], ["Al", 0.9466, 0.5285, 0.7693], ["Zr", 0.6737, 0.7979, 0.7332], ["O", 0.8417, 0.3069, 0.8846], ["O", 0.1068, 0.8339, 0.5684], ["O", 0.7095, 0.5847, 0.8328], ["Al", 0.4374, 0.2921, 0.5922], ["O", 0.2128, 0.6458, 0.8626], ["Zr", 0.0739, 0.6485, 0.5461], ["Al", 0.6843, 0.2331, 0.5324], ["O", 0.451, 0.4378, 0.8941], ["O", 0.7169, 0.4707, 0.6553], ["O", 0.631, 0.6102, 0.732], ["Al", 0.7294, 0.0375, 0.9036], ["O", 0.4161, 0.5073, 0.6987], ["O", 0.4844, 0.4602, 0.6009], ["Al", 0.8043, 0.1144, 0.7454], ["O", 0.5955, 0.8514, 0.7929], ["O", 0.274, 0.2762, 0.7806], ["Zr", 0.3961, 0.5876, 0.8571], ["O", 0.6651, 0.8971, 0.8863], ["O", 0.9943, 0.6378, 0.7302], ["O", 0.8751, 0.8725, 0.4548], ["O", 0.2221, 0.4767, 0.6375], ["O", 0.882, 0.8785, 0.9852], ["Al", 0.6797, 0.852, 0.6318], ["Al", 0.9041, 0.1951, 0.8467], ["Zr", 0.2305, 0.9123, 0.5324], ["O", 0.2364, 0.4791, 0.9427], ["O", 0.3707, 0.8811, 0.9923], ["O", 0.2365, 0.5938, 0.5577], ["O", 0.5364, 0.7535, 0.9539], ["O", 0.257, 0.7191, 0.6948], ["O", 0.7926, 0.9657, 0.637], ["O", 0.7962, 0.1575, 0.8032], ["Al", 0.2956, 0.3754, 0.9031], ["O", 0.5122, 0.0173, 0.4984], ["O", 0.2905, 0.336, 0.5728], ["O", 0.2483, 0.5985, 0.7773], ["O", 0.523, 0.3568, 0.7512], ["O", 0.1084, 0.8938, 0.8893], ["O", 0.3437, 0.8881, 0.4641], ["O", 0.1979, 0.4063, 0.7136], ["Al", 0.1537, 0.9638, 0.7873], ["O", 0.4772, 0.8452, 0.7208], ["Zr", 0.8276, 0.3362, 0.6856], ["O", 0.0077, 0.6347, 0.8135], ["O", 0.1106, 0.8297, 0.7526], ["Al", 0.1585, 0.0434, 0.6838], ["O", 0.8852, 0.3853, 0.9801], ["O", 0.2336, 0.2211, 0.486], ["O", 0.8886, 0.7848, 0.8726], ["O", 0.7147, 0.1898, 0.4794], ["Zr", 0.6314, 0.3496, 0.9022], ["O", 0.1521, 0.2065, 0.6758], ["O", 0.8917, 0.7277, 0.5624], ["O", 0.0384, 0.6735, 0.6283], ["O", 0.5331, 0.9544, 0.6367], ["O", 0.0113, 0.5147, 0.4938], ["O", 0.8806, 0.0547, 0.879], ["Zr", 0.4582, 0.9627, 0.769], ["Zr", 0.1111, 0.5859, 0.679], ["Zr", 0.9575, 0.8627, 0.6175], ["O", 0.9584, 0.465, 0.6673], ["O", 0.0284, 0.2614, 0.5358], ["Al", 0.1449, 0.5341, 0.8195], ["O", 0.2747, 0.2185, 0.8892], ["O", 0.5479, 0.514, 0.5001], ["Zr", 0.5331, 0.9883, 0.5636], ["O", 0.9351, 0.0316, 0.5774], ["O", 0.8131, 0.7438, 0.6435], ["O", 0.0498, 0.2176, 0.8242], ["O", 0.5189, 0.717, 0.8664], ["O", 0.3834, 0.3812, 0.4545], ["Al", 0.5234, 0.8363, 0.9058], ["O", 0.2287, 0.0607, 0.8289], ["O", 0.2153, 0.0464, 0.9605], ["O", 0.3768, 0.8835, 0.5655], ["O", 0.705, 0.4784, 0.9441], ["O", 0.8165, 0.444, 0.7545], ["O", 0.8818, 0.3617, 0.4592], ["O", 0.9712, 0.4974, 0.5728], ["Al", 0.8118, 0.0985, 0.6068], ["O", 0.0413, 0.0145, 0.4891], ["O", 0.7706, 0.37, 0.5403], ["O", 0.751, 0.9671, 0.7317], ["Al", 0.7362, 0.722, 0.5463], ["Zr", 0.6496, 0.4834, 0.7825], ["O", 0.4042, 0.6616, 0.6256], ["Al", 0.2453, 0.7454, 0.7517], ["O", 0.6302, 0.3477, 0.833], ["Al", 0.6084, 0.4616, 0.5512], ["O", 0.699, 0.2161, 0.718], ["O", 0.8344, 0.2345, 0.6343], ["Al", 0.2002, 0.2473, 0.54], ["O", 0.643, 0.1559, 0.8802], ["Al", 0.943, 0.3787, 0.9211], ["Al", 0.5494, 0.2063, 0.7372], ["O", 0.0491, 0.7171, 0.9576], ["Al", 0.4272, 0.0931, 0.6533], ["O", 0.5929, 0.747, 0.6647], ["Al", 0.9789, 0.7709, 0.7772], ["O", 0.404, 0.9369, 0.8964], ["O", 0.1738, 0.7519, 0.4906], ["O", 0.7148, 0.7219, 0.4906], ["O", 0.1543, 0.0686, 0.7423], ["O", 0.654, 0.8397, 0.5736], ["Al", 0.6481, 0.1904, 0.825], ["O", 0.3002, 0.987, 0.6611], ["O", 0.9943, 0.5149, 0.8991], ["Zr", 0.5509, 0.5618, 0.6626], ["O", 0.0394, 0.2651, 0.9457], ["Zr", 0.354, 0.4413, 0.7552], ["Zr", 0.0471, 0.6847, 0.8942], ["Al", 0.9682, 0.9263, 0.8641], ["O", 0.8142, 0.7601, 0.7788], ["O", 0.9992, 0.9241, 0.8085], ["Al", 0.3288, 0.5316, 0.598], ["O", 0.6951, 0.1058, 0.5667], ["O", 0.4607, 0.0941, 0.7125], ["O", 0.7233, 0.045, 0.9592], ["O", 0.1823, 0.0858, 0.5537], ["Zr", 0.3986, 0.818, 0.6591], ["Al", 0.0236, 0.0964, 0.5378], ["O", 0.5596, 0.2565, 0.9522], ["O", 0.931, 0.2089, 0.7276], ["Al", 0.9302, 0.3952, 0.5301]]}, "structure_after_r2scan": {"lattice_angstrom": [[10.88, 0.0, 0.0], [0.0, 10.88, 0.0], [0.0, 0.0, 30.607]], "sites_fractional": [["Si", 0.979, 0.9734, 0.4427], ["Si", 0.2785, 0.2785, 0.4419], ["Si", 0.9746, 0.4768, 0.4423], ["Si", 0.2505, 0.773, 0.4445], ["Si", 0.4644, 0.9793, 0.4493], ["Si", 0.7725, 0.2631, 0.4392], ["Si", 0.4911, 0.4821, 0.4517], ["Si", 0.7647, 0.7723, 0.4445], ["Si", 0.1273, 0.3785, 0.4003], ["Si", 0.3772, 0.1267, 0.4011], ["Si", 0.1213, 0.8753, 0.3968], ["Si", 0.3788, 0.6276, 0.4073], ["Si", 0.6262, 0.3802, 0.4015], ["Si", 0.8812, 0.1222, 0.3983], ["Si", 0.6153, 0.8773, 0.4038], ["Si", 0.8693, 0.6259, 0.4009], ["Si", 0.0042, 0.2509, 0.3551], ["Si", 0.2511, 0.0031, 0.3553], ["Si", 0.9975, 0.7457, 0.3548], ["Si", 0.2534, 0.5068, 0.3575], ["Si", 0.5039, 0.2507, 0.3562], ["Si", 0.7453, 0.9994, 0.3566], ["Si", 0.498, 0.7492, 0.3575], ["Si", 0.7484, 0.5009, 0.3552], ["Si", 0.125, 0.125, 0.311], ["Si", 0.375, 0.375, 0.311], ["Si", 0.125, 0.625, 0.311], ["Si", 0.375, 0.875, 0.311], ["Si", 0.625, 0.125, 0.311], ["Si", 0.875, 0.375, 0.311], ["Si", 0.625, 0.625, 0.311], ["Si", 0.875, 0.875, 0.311], ["Si", 0.0, 0.0, 0.2666], ["Si", 0.25, 0.25, 0.2666], ["Si", 0.0, 0.5, 0.2666], ["Si", 0.25, 0.75, 0.2666], ["Si", 0.5, 0.0, 0.2666], ["Si", 0.75, 0.25, 0.2666], ["Si", 0.5, 0.5, 0.2666], ["Si", 0.75, 0.75, 0.2666], ["Si", 0.125, 0.375, 0.2222], ["Si", 0.375, 0.125, 0.2222], ["Si", 0.125, 0.875, 0.2222], ["Si", 0.375, 0.625, 0.2222], ["Si", 0.625, 0.375, 0.2222], ["Si", 0.875, 0.125, 0.2222], ["Si", 0.625, 0.875, 0.2222], ["Si", 0.875, 0.625, 0.2222], ["Si", 0.0, 0.25, 0.1777], ["Si", 0.25, 0.0, 0.1777], ["Si", 0.0, 0.75, 0.1777], ["Si", 0.25, 0.5, 0.1777], ["Si", 0.5, 0.25, 0.1777], ["Si", 0.75, 0.0, 0.1777], ["Si", 0.5, 0.75, 0.1777], ["Si", 0.75, 0.5, 0.1777], ["Si", 0.125, 0.125, 0.1333], ["Si", 0.375, 0.375, 0.1333], ["Si", 0.125, 0.625, 0.1333], ["Si", 0.375, 0.875, 0.1333], ["Si", 0.625, 0.125, 0.1333], ["Si", 0.875, 0.375, 0.1333], ["Si", 0.625, 0.625, 0.1333], ["Si", 0.875, 0.875, 0.1333], ["Si", 0.0014, 0.0017, 0.0893], ["Si", 0.2513, 0.2491, 0.0881], ["Si", 0.9972, 0.5017, 0.0868], ["Si", 0.2508, 0.7445, 0.0877], ["Si", 0.5032, 0.0002, 0.0897], ["Si", 0.7541, 0.2463, 0.0884], ["Si", 0.4998, 0.5019, 0.0875], ["Si", 0.7496, 0.7457, 0.0882], ["Si", 0.1265, 0.3764, 0.0432], ["Si", 0.3818, 0.1243, 0.0446], ["Si", 0.1226, 0.8731, 0.0462], ["Si", 0.3733, 0.6206, 0.0393], ["Si", 0.6286, 0.3727, 0.0454], ["Si", 0.8817, 0.1251, 0.0421], ["Si", 0.6277, 0.8756, 0.0455], ["Si", 0.8671, 0.6218, 0.0396], ["Si", 0.9902, 0.2705, 0.9975], ["Si", 0.2665, 0.9826, 0.0051], ["Si", 0.9804, 0.7705, 0.0012], ["Si", 0.2708, 0.4656, 0.995], ["Si", 0.4914, 0.2672, 0.001], ["Si", 0.7756, 0.9762, 0.0018], ["Si", 0.4785, 0.7785, 0.002], ["Si", 0.7581, 0.4702, 0.9946], ["O", 0.5378, 0.1179, 0.7882], ["Zr", 0.0986, 0.2518, 0.7455], ["Zr", 0.8506, 0.571, 0.6187], ["O", 0.542, 0.3019, 0.548], ["O", 0.0413, 0.9404, 0.6614], ["Zr", 0.7073, 0.7533, 0.8386], ["Al", 0.2034, 0.2241, 0.834], ["Al", 0.2401, 0.3259, 0.6622], ["O", 0.3005, 0.8634, 0.7842], ["O", 0.6882, 0.5821, 0.5748], ["O", 0.0556, 0.4184, 0.7826], ["O", 0.3866, 0.2591, 0.6521], ["O", 0.4559, 0.5273, 0.8015], ["O", 0.439, 0.1222, 0.594], ["O", 0.376, 0.3587, 0.9906], ["Zr", 0.2406, 0.0116, 0.897], ["O", 0.2274, 0.4109, 0.849], ["Al", 0.9391, 0.5211, 0.769], ["Zr", 0.6658, 0.7905, 0.7324], ["O", 0.8325, 0.2983, 0.8853], ["O", 0.0982, 0.8333, 0.5675], ["O", 0.7021, 0.5772, 0.8325], ["Al", 0.4315, 0.287, 0.5918], ["O", 0.203, 0.6386, 0.8629], ["Zr", 0.0666, 0.6491, 0.5446], ["Al", 0.6768, 0.23, 0.5317], ["O", 0.4419, 0.4301, 0.8936], ["O", 0.7088, 0.4673, 0.6552], ["O", 0.6236, 0.6044, 0.7324], ["Al", 0.7193, 0.0301, 0.9033], ["O", 0.4092, 0.5019, 0.6991], ["O", 0.4778, 0.455, 0.6009], ["Al", 0.7962, 0.1088, 0.7448], ["O", 0.5872, 0.8432, 0.7924], ["O", 0.2646, 0.2681, 0.7809], ["Zr", 0.3858, 0.5794, 0.8569], ["O", 0.6544, 0.8901, 0.8854], ["O", 0.9879, 0.6298, 0.73], ["O", 0.873, 0.8731, 0.4556], ["O", 0.2153, 0.4716, 0.6381], ["O", 0.878, 0.8734, 0.9857], ["Al", 0.6707, 0.8468, 0.6314], ["Al", 0.8941, 0.1884, 0.8467], ["Zr", 0.2196, 0.9153, 0.5307], ["O", 0.2301, 0.4718, 0.9434], ["O", 0.3681, 0.8774, 0.9924], ["O", 0.2255, 0.5879, 0.5576], ["O", 0.5321, 0.7483, 0.9541], ["O", 0.2497, 0.7135, 0.6949], ["O", 0.7828, 0.9615, 0.636], ["O", 0.7866, 0.1529, 0.8029], ["Al", 0.2865, 0.3678, 0.9034], ["O", 0.5097, 0.0179, 0.4982], ["O", 0.2845, 0.3354, 0.5733], ["O", 0.2413, 0.5916, 0.7779], ["O", 0.5139, 0.3489, 0.7514], ["O", 0.0982, 0.8872, 0.8899], ["O", 0.3399, 0.89, 0.4642], ["O", 0.1913, 0.3981, 0.7136], ["Al", 0.1457, 0.9561, 0.7871], ["O", 0.4686, 0.839, 0.72], ["Zr", 0.8193, 0.333, 0.6854], ["O", 0.9991, 0.6268, 0.8134], ["O", 0.1036, 0.8208, 0.7533], ["Al", 0.1507, 0.0369, 0.6834], ["O", 0.8802, 0.3792, 0.9814], ["O", 0.2297, 0.2222, 0.4867], ["O", 0.8787, 0.7774, 0.8723], ["O", 0.715, 0.1879, 0.4794], ["Zr", 0.6231, 0.3432, 0.903], ["O", 0.145, 0.1998, 0.6757], ["O", 0.8833, 0.7258, 0.563], ["O", 0.0307, 0.6715, 0.6284], ["O", 0.5243, 0.9477, 0.6364], ["O", 0.0067, 0.5177, 0.4933], ["O", 0.8696, 0.047, 0.8781], ["Zr", 0.4513, 0.9556, 0.7684], ["Zr", 0.1029, 0.5816, 0.6781], ["Zr", 0.9488, 0.8603, 0.6167], ["O", 0.9502, 0.4601, 0.6664], ["O", 0.0209, 0.263, 0.5358], ["Al", 0.1359, 0.5268, 0.8195], ["O", 0.2652, 0.2114, 0.8891], ["O", 0.5449, 0.5135, 0.4996], ["Zr", 0.5249, 0.9828, 0.5626], ["O", 0.9275, 0.0311, 0.5773], ["O", 0.8058, 0.7402, 0.6438], ["O", 0.0402, 0.2108, 0.825], ["O", 0.5107, 0.7065, 0.8666], ["O", 0.3808, 0.3808, 0.4557], ["Al", 0.5143, 0.8271, 0.9055], ["O", 0.219, 0.0531, 0.8289], ["O", 0.2113, 0.0403, 0.9607], ["O", 0.3654, 0.8844, 0.5647], ["O", 0.7005, 0.47, 0.9446], ["O", 0.8085, 0.4373, 0.7542], ["O", 0.8786, 0.364, 0.4601], ["O", 0.9617, 0.498, 0.5716], ["Al", 0.802, 0.0948, 0.6062], ["O", 0.0399, 0.0128, 0.4898], ["O", 0.763, 0.3673, 0.5407], ["O", 0.7419, 0.9609, 0.7314], ["Al", 0.7288, 0.7187, 0.5457], ["Zr", 0.6413, 0.476, 0.7825], ["O", 0.3944, 0.6545, 0.625], ["Al", 0.2389, 0.7381, 0.7519], ["O", 0.6207, 0.3415, 0.8331], ["Al", 0.6027, 0.4579, 0.5503], ["O", 0.6911, 0.2105, 0.7176], ["O", 0.824, 0.2298, 0.6345], ["Al", 0.1923, 0.2484, 0.5401], ["O", 0.633, 0.1487, 0.8799], ["Al", 0.9339, 0.3703, 0.9219], ["Al", 0.5412, 0.1993, 0.7365], ["O", 0.0427, 0.7108, 0.9579], ["Al", 0.4195, 0.0865, 0.6526], ["O", 0.5847, 0.7403, 0.664], ["Al", 0.9709, 0.7629, 0.7772], ["O", 0.3927, 0.925, 0.8961], ["O", 0.1706, 0.7521, 0.4902], ["O", 0.7124, 0.721, 0.49], ["O", 0.1456, 0.0606, 0.7419], ["O", 0.6445, 0.8341, 0.5734], ["Al", 0.6383, 0.1845, 0.8249], ["O", 0.2917, 0.981, 0.6604], ["O", 0.9847, 0.5071, 0.8999], ["Zr", 0.5419, 0.5554, 0.6619], ["O", 0.0313, 0.2569, 0.9462], ["Zr", 0.3456, 0.434, 0.7552], ["Zr", 0.0374, 0.6772, 0.8948], ["Al", 0.9588, 0.9188, 0.8642], ["O", 0.8064, 0.7536, 0.7787], ["O", 0.9917, 0.916, 0.8088], ["Al", 0.3195, 0.5228, 0.5969], ["O", 0.6856, 0.1034, 0.5666], ["O", 0.4533, 0.0874, 0.7116], ["O", 0.7181, 0.0376, 0.9588], ["O", 0.1733, 0.0882, 0.5549], ["Zr", 0.3894, 0.8116, 0.6583], ["Al", 0.0158, 0.0979, 0.5378], ["O", 0.5534, 0.2493, 0.9528], ["O", 0.9232, 0.2036, 0.7276], ["Al", 0.9218, 0.3959, 0.5284]]}, "definitions": "The barrier for holes is the channel's valence edge less the insulator's, and that for electrons is the insulator's conduction edge less the channel's. By our own rule, the glass's valence edge passes over one filled level for every 20 anions, which in oxides usually puts it 0.2 to 0.7 eV under the highest, and with nitrogen can put it further. Its conduction edge passes over up to as many empty levels that are spread over fewer than ten atoms.", "run_times": ["r²SCAN and HSE06 on the channel's crystal in our DFT code (8 atoms): 26 s on 16 vCPUs (Intel Xeon).", "melt, quench and vibrations of the glass with PET-MAD, 6 runs (108 atoms): 985 to 3,198 s each on 4 vCPUs (AMD EPYC, Intel Xeon).", "r²SCAN relaxation of the glass in our DFT code, 6 runs (108 atoms): 69 to 282 s each on 16 vCPUs (AMD EPYC, Intel Xeon).", "levels of the glass in our DFT code, once with HSE06 and twice with dielectric-dependent PBE0, 6 runs (108 atoms): 236 to 320 s each on 16 vCPUs (AMD EPYC).", "melt and quench of the insulator on the channel with PET-MAD, 10 runs (231 atoms): 804 to 1,503 s each on 16 vCPUs (AMD EPYC, Intel Xeon).", "r²SCAN relaxation of the stack in our DFT code, 10 runs (231 atoms): 102 to 413 s each on 16 vCPUs (AMD EPYC, Intel Xeon)."]}